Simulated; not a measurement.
{"formula": "AlTa4Se8", "space_group": "F-43m", "property": "Bader charges", "method": {"name": "r²SCAN, with Bader's analysis of the density", "program": "our DFT code", "known_error": "In our tests on over 100 crystals, our DFT code's and VASP's mean charges of an element differed by 0.01 e in the median, and by about 0.3 e at most, in perchlorates, where our DFT code's match a calculation with all the electrons."}, "notes": ["Sites are numbered by element in the order of the structure's list, and are given only where an element's atoms differ by 0.05 e or more.", "A Bader charge is not an oxidation state: in a salt it's usually smaller, and in an alloy it also counts how the atoms share the space.", "Our own script averages the atoms' charges, and gives any maximum of the density on a bond between two like atoms of a non-metal or metalloid to those atoms.", "Electrons between the atoms, as in an electride, count as an atom's unless the density has a maximum there.", "The values leave out spin–orbit coupling."], "values": {"mean_charges_e": {"Al": 2.19, "Ta": 1.51, "Se": -1.03}, "charges_of_unlike_sites_e": {"Se1": -1.19, "Se2": -0.87}, "mean_basin_volumes_Å3": {"Al": 6.8, "Ta": 14.4, "Se": 27.5}}, "structure": {"cell": {"a": 10.437}, "sites": [["Al", "4a", 0, 0, 0], ["Ta", "16e", 0.3979, 0.3979, 0.3979], ["Se", "16e", 0.1338, 0.1338, 0.1338], ["Se", "16e", 0.6352, 0.6352, 0.6352]], "relaxed_in": "r²SCAN", "starting_structure": "a calculated one, made by putting other elements into a structure from the Materials Project or the Crystallography Open Database and relaxing it with the learned potential PET-OMat"}, "ground_state": {"method": "r²SCAN", "program": "our DFT code", "energy_above_hull_meV_per_atom": 0, "magnetic_order": "none"}, "notes_on_the_results": {"notes": ["The remaining notes are on the crystal's structure and ground state.", "The ground state's Fermi level lies about 0.3 eV above a gap of about 0.4 eV, with 1 electron between them for every 13 atoms."]}, "run_times": {"this_property": ["Our DFT code, r²SCAN single point with Bader charges (13 atoms, 7×7×7 k-mesh): 20 s on 4 vCPUs (AMD EPYC)."]}}